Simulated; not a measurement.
{"formula": "Ca2PdAl3", "space_group": "R-3m", "property": "plasma frequency and Fermi velocity", "method": {"name": "r²SCAN", "program": "The DFT code and BoltzTraP2 26.3.1", "known_error": "In our tests on 28 metals, its plasma frequencies missed the measured ones by 13% in the median and were mostly too high, most of all in the magnets Fe and FeSn, at 1.7 and 2.6 times the measured."}, "notes": ["BoltzTraP2 interpolated the bands from 1313 irreducible k-points. The sums over the Fermi surface are at 300 K, without spin–orbit coupling. The plasma frequency is Drude's, unscreened. All electrons are taken to have one mean free path λ, which isn't calculated. Correlations that make electrons heavier are left out."], "values": {"plasma_frequency_eV": 5.02, "rms_fermi_velocity_1e5_m_per_s": 6.66, "resistivity_times_mean_free_path_1e-16_ohm_m2": 13.8, "lowest_plasma_frequency_eV": 4.64, "highest_plasma_frequency_eV": 5.2, "resistivity_times_mean_free_path_along_best_axis_1e-16_ohm_m2": 13.3, "resistivity_times_mean_free_path_along_worst_axis_1e-16_ohm_m2": 15.1}, "structure": {"cell": {"a": 5.547, "c": 13.561}, "sites": [["Ca", "6c", 0, 0, 0.374], ["Pd", "3a", 0, 0, 0], ["Al", "9d", 0.5, 0, 0.5]], "relaxed_in": "r²SCAN", "starting_structure": "a calculated one from the Alexandria database"}, "ground_state": {"method": "r²SCAN", "program": "dft", "energy_above_hull_meV_per_atom": 34, "magnetic_order": "none"}, "notes_on_the_results": {"notes": ["The plasma frequency is 5.20 eV in the ab plane and 4.64 along c, with a root mean square of 5.02. On their own k-mesh, these sums have 0.44 states per eV and atom at the Fermi level.", "The resistivity times λ is 13.3 × 10⁻¹⁶ Ω m² in the ab plane and 15.1 along c, with a harmonic mean of 13.8.", "The remaining notes are on the crystal's structure and ground state.", "The crystal lies 34 meV per atom above another structure of this formula, one from Alexandria in space group P6_3/mmc."]}, "run_times": {"this_property": ["r²SCAN single point with band energies, 2 runs (6 atoms, 7×7×7 k-mesh): 6 s (bands at 77 k-points) and 6 s (bands at 189 k-points) on 4 vCPUs (AMD EPYC).", "r²SCAN single point with band energies, 5 runs (6 atoms, 7×7×7 k-mesh): from 4 s (bands at 320 k-points) to 9 s (bands at 1,313 k-points) on 16 vCPUs, summing to 30 s.", "BoltzTraP2, band interpolation and Boltzmann transport, 4 runs (6 atoms, 5 bands): from 9 s (77 irreducible k-points) to 17 s (1,313 irreducible k-points) on 4 vCPUs (Intel Xeon), summing to 50 s.", "Together these used 12 vCPU-minutes."]}}